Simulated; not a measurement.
{"formula": "SeO2", "space_group": "P4_2/mbc", "property": "lattice thermal conductivity", "of": {"temperature_K": 300}, "method": {"name": "the phonons' Boltzmann equation with three-phonon, four-phonon and isotope scattering, and wave-like tunnelling between branches, on forces from r²SCAN+rVV10", "program": "The DFT code, phono3py 4.13 and FourPhonon 1.3, with our own scripts for the force constants", "known_error": "In our test of r²SCAN+rVV10 near 300 K on 14 crystals of layers or chains, and none of molecules, it was typically a factor of 1.4 from the measured value, and mostly too high."}, "notes": ["The conductivity is a mean over directions, for the perfect lattice as it is at 0 K, whether or not that survives to this temperature.", "The force constants were fitted to the forces in 58 randomly displaced supercells, with Born charges found by perturbation theory with r²SCAN.", "Across weak bonds the value is the least sure: in three layered crystals, other random supercells moved it by 11 to 24%, and the ratio of the best direction to the worst by up to 37%.", "The strongest bonds set the cubic forces' share, which says little of a loosely held atom.", "The carriers' medians are weighted by the heat that each mode carries, and that of the free path needn't be the product of the other two. These medians follow whichever modes still carry the heat, so more scattering can raise them.", "The carriers' speed along a direction is only its part that way, and the figures that name no direction are of the mean.", "Branches are counted from the lowest at each wavevector.", "The phonons' mesh has 225 wavevectors, and a listed mode's share of the heat is that of all its equivalent wavevectors together. The modes nearest Γ also stand for the longer waves that the mesh misses, so their shares, and those of the lowest frequencies, depend on the mesh. The four-phonon rates are sampled at random, so the lifetime and share of a mode that is scattered mostly that way can be far off.", "Tunnelling between branches is in the conductivity, and is left out of the shares of the heat and of the medians. Tunnelling isn't calculated again for any figure in grains, with one isotope or without four-phonon scattering.", "The grains' walls are taken to scatter every phonon.", "Wavevectors q are in the reciprocal axes of the conventional cell.", "The remaining notes are on the crystal's structure and ground state.", "The gap in r²SCAN+rVV10 is typically 20 to 30% too narrow, by our tests."], "structure": {"cell": {"a": 8.283, "c": 5.065}, "sites": [["Se", "8h", 0.1352, 0.207, 0], ["O", "8g", 0.3622, 0.8622, 0.25], ["O", "8h", 0.0586, 0.8278, 0]], "relaxed_in": "r²SCAN+rVV10", "starting_structure": "a calculated one from the Materials Project"}, "values": {"conductivity_W_per_m_K": 2.5, "conductivity_by_axis_W_per_m_K": {"a": 1.5, "b": 1.5, "c": 4.4}, "isotopically_pure_conductivity_W_per_m_K": 2.5, "conductivity_in_100_nm_grains_W_per_m_K": 2.2, "lattice_thermal_diffusivity_mm2_per_s": 1.2, "isochoric_heat_capacity_MJ_per_m3_K": 2.16, "heat_carriers": {"median_free_path_nm": 7.2, "median_speed_km_per_s": 2.3, "median_lifetime_ps": 3.5, "percent_of_heat_capacity_that_carries_half_the_heat": 3.2}, "heat_carriers_along_the_best_direction": {"median_speed_km_per_s": 2.5, "median_lifetime_ps": 2.1, "percent_of_heat_capacity_that_carries_half_the_heat": 3.5}, "heat_carriers_along_the_worst_direction": {"median_speed_km_per_s": 1.4, "median_lifetime_ps": 6.2, "percent_of_heat_capacity_that_carries_half_the_heat": 0.67}, "frequency_below_which_heat_is_carried_cm-1": {"50%": 54, "90%": 532}, "percent_of_heat_by_frequency_cm-1": {"0 to 100": 66, "100 to 200": 14, "200 to 300": 6, "300 to 400": 2, "400 to 500": 0, "500 to 600": 7, "over 600": 5}, "percent_of_heat_by_branch": {"1": 9, "2": 15, "3": 23, "4": 5, "5": 2, "6": 1, "7 to 72": 44}, "modes_that_carry_the_most_heat": [{"branch": 3, "at": "q = (1/5, 0, 1/9)", "equivalent_wavevectors": 8, "frequency_cm-1": 43, "speed_km_per_s": 4.4, "lifetime_ps": 8.2, "percent_of_heat": 4.8}, {"branch": 3, "at": "q = (1/5, 0, 0)", "equivalent_wavevectors": 4, "frequency_cm-1": 26, "speed_km_per_s": 3.0, "lifetime_ps": 26, "percent_of_heat": 4.4}, {"branch": 3, "at": "q = (0, 0, 1/9)", "equivalent_wavevectors": 2, "frequency_cm-1": 41, "speed_km_per_s": 4.8, "lifetime_ps": 20, "percent_of_heat": 3.9}, {"branch": 2, "at": "q = (1/5, 0, 1/9)", "equivalent_wavevectors": 8, "frequency_cm-1": 28, "speed_km_per_s": 2.7, "lifetime_ps": 17, "percent_of_heat": 3.7}, {"branch": 3, "at": "q = (2/5, 1/5, 1/9)", "equivalent_wavevectors": 16, "frequency_cm-1": 44, "speed_km_per_s": 3.0, "lifetime_ps": 6.2, "percent_of_heat": 2.6}, {"branch": 4, "at": "q = (1/5, 1/5, 1/9)", "equivalent_wavevectors": 8, "frequency_cm-1": 46, "speed_km_per_s": 3.9, "lifetime_ps": 5.6, "percent_of_heat": 2.2}, {"branch": 2, "at": "q = (1/5, 0, 0)", "equivalent_wavevectors": 4, "frequency_cm-1": 12, "speed_km_per_s": 1.5, "lifetime_ps": 50, "percent_of_heat": 2.2}, {"branch": 2, "at": "q = (1/5, 1/5, 1/9)", "equivalent_wavevectors": 8, "frequency_cm-1": 35, "speed_km_per_s": 2.4, "lifetime_ps": 13, "percent_of_heat": 2.0}], "heat_capacity_weighted_anharmonic_linewidth_percent_of_frequency": 3.1, "cubic_forces_at_classical_thermal_displacements_percent_of_harmonic": 14, "four_phonon_percent_of_heat_carrying_phonons_scattering": 15, "tunnelling_percent_of_conductivity": 12}, "ground_state": {"method": "r²SCAN+rVV10", "program": "dft", "energy_above_hull_meV_per_atom": 0, "magnetic_order": "none"}, "notes_on_the_results": {"notes": ["The conductivity would be 19% higher without four-phonon scattering, and 1% lower in the relaxation-time approximation.", "Our own correction for the longest sound waves, which phono3py's mesh samples poorly, gives 9% of the conductivity.", "A separate calculation of its harmonic spectrum, by frozen waves, found no imaginary mode at its own wavevectors.", "The remaining notes are on the crystal's structure and ground state.", "The crystal's relaxation began in space group Pbam with 24 atoms in the primitive cell, and ended within 0.03 Å of the higher symmetry of space group P4_2/mbc."]}, "run_times": {"this_property": ["Drawing of randomly displaced supercells: 2 s on 4 vCPUs (AMD EPYC).", "r²SCAN+rVV10 single point, 62 runs: from 21 s (72 atoms, 4 k-points) to 2.0 min (120 atoms, 2×2×2 k-mesh) on 16 vCPUs, summing to 48 min.", "r²SCAN DFPT permittivity and Born charges with their ground state (24 atoms, 24 k-points, 96-point k-mesh for the field's response in a reduced basis): 4.7 min on 16 vCPUs (AMD EPYC).", "phono3py and FourPhonon, phonon Boltzmann transport with three-phonon scattering and randomly sampled four-phonon processes, after a fit of force constants to given forces (24 atoms, 225 three-phonon q-points): 2.9 min on 16 vCPUs (AMD EPYC).", "Together these used 15 vCPU-hours."]}}